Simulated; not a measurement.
{"series": "one dangling bond's passivants (at H206, a dangling bond on O, backed by two Hf) in a stack of amorphous HfO₂ on monolayer WSe₂, by the passivant", "what_changes": "the passivant", "about": "These values are gathered from the members' own records, and the series may have further members that aren't given here. A pair of members is compared in the methods that have both. The methods disagree on it if two put it in opposite orders, each by more than any stated margin, and it's otherwise too close to tell if one is within that margin. Signs are counted likewise. A percentage is null where the mean size is within the margin. Agreement between methods doesn't show that they're right.", "quantities": [{"quantity": "the energy that passivation takes up, in eV, with atoms exchanged with their elements and the Fermi level at mid-gap in monolayer WSe₂", "methods_and_checks": ["Plane-wave PAW DFT, with waves that fade out about a cutoff of 510 eV and end at 561, the one k-point (¼, ¼, ¼) and 0.01 eV of Gaussian smearing. The meta-GGA r²SCAN and the screened hybrid HSE06 each relaxed all the atoms, at a fixed lattice. In this stack r²SCAN has rVV10 and HSE06 has D3(BJ), and the others have no dispersion. In the model that corrects for periodic images, the sheet has its bulk crystal's permittivities over one layer's spacing, and a further 0.6 Å of vacuum, with smoothed edges, parts it from the insulator on each side. That width was fitted to the far atoms' potentials in 58 charged states of such stacks with glasses, and in five with h-BN. The learned potential PET-MAD proposed the forms. Each defect is in its lowest held charge, and a group such as OH is whole unless a note says otherwise. A layer's band edges are calculated apart, in the same functional on a k-mesh, and lined up by the potential at its inner atoms. They are the bulk material's, and lack a thin layer's confinement, though a monolayer's are those of the lone sheet. A crystal's have r²SCAN's shift from spin–orbit coupling, which nothing else has, and a glass's lie in the tails of its bands. Against 10 measured activation energies of H₂'s reaction with dangling bonds and of the H's loss, with zero-point terms, HSE06 was 0.35 eV off on average (16% of their size). That missed our marks, but beat predicting no change between like cases. The others' mean misses were: HISS 0.36 eV (17%), r²SCAN 0.39 eV (18%). At the Si and Ge of a channel, its barriers counted from H₂ in the gas were on average 0.33 eV too low (21%), and its energies to free an H atom 0.48 eV too high (18%). Some of the measured barriers count from H₂ dissolved in the oxide, which could move that first error by 0.1 eV (6%) either way. Those are all in Si, SiGe, SiC or SiO₂, and no other material's, passivant's or step's energy was checked. r²SCAN's anharmonic X–H stretches were on average 2.6% from 12 measured ones, some of them on free surfaces. That failed our check, as it did no better between like cases than predicting no change. Against 10 measured levels of dangling bonds at Si and SiC under SiO₂, HSE06 was 0.58 eV off on average (28% of the gap). That failed our check, as it did no better between like cases than predicting no change. On Si its +1/0 levels were on average 0.31 eV too low (28%), and its 0/−1 levels 0.13 eV too high (12%). On SiC those of a C adatom over a second-layer C, which may not be the measured centre, were 2.01 eV too high (62%). Against 46 measured levels of main-group defects in bulk crystals, placed in the middle of such stacks' channels, HSE06 gave a value for 43, and was 0.13 eV off on average (7% of the gap). That missed our marks, but beat predicting no change between like cases. Against 24 measured levels of transition metals placed likewise, HSE06 was 0.18 eV off on average (13% of the gap). That passed our check. Against 9 measured levels in insulators, which are less surely assigned, HSE06 gave a value for 7, and was 0.54 eV off on average (8% of the insulator's calculated gap), mostly too low. That missed our marks, but beat predicting no change between like cases. Against 36 measured valence offsets at insulators, HSE06 was 0.73 eV off on average (36% of their size), mostly too low. That missed our marks, but beat predicting no change between like cases. HSE06's isotropic hyperfine couplings were a median of 22% from 9 measured ones. That missed our marks, but beat predicting no change between like cases."], "members": [{"member": "Cl in place of the O", "note": "At mid-gap HSE06 has the charge −1 when bare, and 0 with the passivant.", "HSE06": 0.89, "HISS": 1.25, "r²SCAN": 1.23}, {"member": "F in place of the O", "note": "At mid-gap HSE06 has the charge −1 when bare, and 0 with the passivant.", "HSE06": -1.32, "HISS": -1.52, "r²SCAN": -1.24}, {"member": "H", "note": "At mid-gap HSE06 has the charge −1 when bare, and 0 with the passivant.", "HSE06": -0.81, "HISS": -0.86, "r²SCAN": -0.61}], "agreement": {"margin": 0.05, "all methods": {"on_each_member's_sign": {"agree": 3, "disagree": 0}, "on_each_pair's_order": {"agree": 3, "disagree": 0}}, "HISS against HSE06": {"on_each_member's_sign": {"agree": 3, "disagree": 0}, "on_each_pair's_order": {"agree": 3, "disagree": 0}, "mean_difference": 0.0367, "mean_absolute_difference_as_percent_of_the_mean_size": 20.2, "mean_absolute_difference_in_changes_between_members_as_percent_of_their_mean_size": 25.3}, "r²SCAN against HSE06": {"on_each_member's_sign": {"agree": 3, "disagree": 0}, "on_each_pair's_order": {"agree": 3, "disagree": 0}, "mean_difference": 0.207, "mean_absolute_difference_as_percent_of_the_mean_size": 20.5, "mean_absolute_difference_in_changes_between_members_as_percent_of_their_mean_size": 11.8}}}]}